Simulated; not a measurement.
{"fragment": "SiH3N(CH3)2", "formula": "SiC2H9N", "covered_by": "(EtCp)*, 5 in the cell, or 3.4 a nm²", "abbreviations": {"EtCp": "ethylcyclopentadienyl, C7H9"}, "face": "CoSi₂(111)", "about": "Part of a network of reactions for the thermal atomic layer deposition of CoSi2 on itself. The slab was cut from the crystal at rev-vdW-DF2's lattice (a = 5.349 Å), and is 10.7 Å thick, with its lowest 50% of atoms held and Si outermost. In rev-vdW-DF2 it had the lowest surface energy of 18 endings of 9 low-index faces that aren't polar, each in its smallest cell, at chemical potentials midway between those of the film's equilibria with its two neighbouring solids. In rev-vdW-DF2's tests of this slab with Cl, CO and an adatom, a finer k-mesh than the energies' moved an energy of adsorption by up to 0.02 eV (1.6%), a wider cell (where the site was the same) by 0.01 eV (1.2%), and more held layers by 0.09 eV (7.5%), where the percentages are of those energies' mean size.", "method": "Plane-wave PAW DFT in our DFT code. rev-vdW-DF2 made the structures and vibrations, from starts that learned potentials proposed, and r²SCAN+rVV10, optB88-vdW and RPBE are single points on those structures. optB88-vdW is close kin to rev-vdW-DF2, so their agreement shows little. RPBE has no dispersion, so it binds large fragments too weakly, to the slab and to each other. A star marks what is adsorbed. Energies are electronic, with no zero-point energy unless they say so. PET-MAD ran with D3 dispersion. The slab is Co48Si96, with its lowest 72 atoms held, in a cell of 1.49 nm² by 32.5 Å, with a dipole correction. Its k-mesh is 2×2 shifted for structures and 3×3 shifted for energies, which are extrapolated from a Gaussian smearing of 0.2 eV. Each energy had a search for lower electronic states. rev-vdW-DF2's also tested for a magnet, and the other methods have spin only where it found one. In a bond or a structure the slab's atoms are marked (s) and the layer's (l), and z is from the slab's highest atom under the layer alone. Atoms count as bonded within 1.22 times the sum of their covalent radii plus 0.1 Å, and hollows of different stacking aren't told apart. Wavenumbers are with the slab held still, so by the reduced mass the stretch of a bond to one of its atoms is too low, by up to about half where that atom is much the lighter. The layer is held still too, so the stretch of a heavy atom's bond to one of its light atoms can be several times too low. The layer's copies are spectators, and whatever the equation names is added to them. Every structure has that same count, which stay whole on the slab but are arranged anew, and its energy is taken against the layer alone, as its own search arranged it, which needn't be the lowest way. What is added can squeeze the spectators into the rest of a small cell, which can cost more than on a wide face at this coverage. Only a metal atom that is added, bare or in a complex, may bond to spectators, and not if one of its ligands is their like. Any other bond to one counts as another species, and so as another step. Whether such a layer would form, or last at a process's temperature, isn't tested here.", "the_layer_alone_in_rev-vdW-DF2": {"copies_by_their_bonds": {"C to 1 Co and 1 Si (×2); C to 1 Si": 1, "C to 1 Co and 1 Si; C to 1 Si (×2)": 1, "C to 1 Co; C to 1 Co and 1 Si; C to 1 Si": 1, "C to 1 Co; C to 1 Si (×2)": 1, "C to 1 Si": 1}}, "known_errors": ["Against 9 binding energies of H, O and small molecules on Ru, Rh and Ir, derived from measurements, the mean absolute error was 0.33 eV (29% of the mean size) in rev-vdW-DF2, 0.49 (43%) in r²SCAN+rVV10, 0.33 (29%) in optB88-vdW and 0.29 (25%) in RPBE. In rev-vdW-DF2, all of them were too strong. RPBE's error is mostly that of NH₃ and two alkanes, which it binds too weakly or not at all. In rev-vdW-DF2, 7 differences between them of over 0.2 eV (0.61 on average) were 25% off, and 100% had the right sign. So rev-vdW-DF2 missed our pass mark (0.2 eV and 25%, with differences under 50% off and 85% right in sign). Trends between faces are barely tested. No measured case had a halogen, a precursor or a large ligand, or was on Mo or a compound.", "That check is of clean faces. Among spectators only two values were checked, water's binding among O on Ru and CO's barrier to burning among O on Rh (with 0.44 of a layer, against the measured 0.5), and the mean absolute error was 0.18 eV (20% of the mean size) in rev-vdW-DF2, 0.33 (37%) in r²SCAN+rVV10, 0.18 (21%) in optB88-vdW and 0.27 (30%) in RPBE. These are too few for a pass.", "A lower arrangement may exist. A fragment that is no step's reactant has seldom had such a start.", "Of 161 random states and tops on covered faces, a search twice as long from another seed found one lower by over 0.1 eV for 29 (18%), by 1.12 eV at most, and only a higher one for 25. It found one for 1 of the 2 that had none.", "In 14 random cases with no spin in the narrower cells, VASP's r²SCAN+rVV10 gave the saddles' heights over their two ends within 0.008 eV of this program's on average (1.0% of their mean size), and 0.04 eV at worst."], "search": "The learned potential PET-MAD relaxed 56 starts, and then 64 changes to the lowest. The starts brought the free molecule down onto the layer or into a hole in it, or took its poses from the clean face, so a lower form may lie behind a barrier. Some were set aside, as a spectator rose out of contact with the slab (8 starts); two spectators came within bonding distance (3 starts); it bonded to a spectator (1 start); a spectator broke up (1 start). Another learned potential relaxed the lowest again. DFT relaxed 4 of the proposed structures.", "reaction": "SiH3N(CH3)2(g) → SiH3N(CH3)2*", "its_energy_eV": {"covered": {"rev-vdW-DF2": -0.4, "r²SCAN+rVV10": -0.42, "optB88-vdW": -0.56, "RPBE": 0.22, "range": "0.78 eV, 195% of their mean size (0.16 eV without RPBE)", "signs": "differ, but only by RPBE's"}, "clean": {"rev-vdW-DF2": -1.0, "r²SCAN+rVV10": -1.15, "optB88-vdW": -1.03, "RPBE": 0.07}}, "rise_from_the_clean_face_eV": {"rev-vdW-DF2": 0.61, "r²SCAN+rVV10": 0.73, "optB88-vdW": 0.47, "RPBE": 0.15, "range": "0.58 eV, 118% of their mean size (0.26 eV without RPBE)", "signs": "agree"}, "in_rev-vdW-DF2": {"bonded": "it lies clear of the slab", "bonded_on_the_clean_face": "N to 1 Si", "bonds_to_the_slab_Å": "none, and the nearest contact is 4.76 Å", "own_bonds_Å": {"C1–N5": 1.45, "N5–C6": 1.45, "N5–Si10": 1.73, "Si10–H11": 1.5, "Si10–H12": 1.49, "Si10–H13": 1.49}, "bader_charge_e": 0.0, "bader_charges_e": {"C1": 0.35, "N5": -1.45, "C6": 0.35, "Si10": 2.76}, "work_function_eV": {"the_layer_alone": 3.71, "with_it": 3.81}, "wavenumbers_cm-1": "28 38 46 57 68 80 142 169 246 258 276 361 656 668 698 889 942 947 992 1059 1085 1130 1174 1273 1395 1421 1425 1433 1450 1469 2088 2146 2160 2848 2860 2916 2923 2995 2999", "to_the_nearest_spectators_Å": ["H7–H(l) 2.50", "H2–H(l) 2.57", "H9–C(l) 3.02"], "structure_Å": "C1 0.00 0.00 6.14; H2 0.53 -0.87 6.55; H3 -0.94 0.13 6.72; H4 -0.28 -0.23 5.10; N5 0.85 1.18 6.19; C6 0.22 2.37 5.65; H7 -0.11 2.18 4.61; H8 -0.66 2.69 6.23; H9 0.94 3.21 5.63; Si10 2.13 1.33 7.34; H11 1.69 1.77 8.72; H12 2.77 -0.01 7.48; H13 3.09 2.35 6.83; H(l) -2.50 1.43 4.52; H(l) 0.72 -2.67 4.71; C(l) 0.17 5.77 4.24"}, "notes": ["Some of the clean face's values are from a cell of another width.", "SiH3N(CH3)2* is bound differently on the clean face (N to 1 Si), so the two faces' values are of unlike states."], "run_times": ["a search for a fragment's layers with the learned potential PET-MAD (272 atoms): 11,290 s on 16 vCPUs (AMD EPYC).", "anneals by molecular dynamics, and relaxations with a learned potential, and not DFT (224 atoms): 123 s on one shared H100.", "relaxations with a learned potential, and not DFT, 2 runs (224 to 237 atoms): 2 s each on one shared H100.", "rev-vdW-DF2 relaxation of a slab in our DFT code, 8 runs (224 to 237 atoms): 320 to 926 s each on 16 vCPUs (AMD EPYC, Intel Xeon).", "rev-vdW-DF2 single point on a slab in our DFT code, with a search for lower electronic states, 2 runs (224 to 237 atoms): 390 to 541 s each on 32 vCPUs (AMD EPYC, Intel Xeon).", "a search for a fragment's poses with the learned potential PET-MAD (157 atoms): 1,300 s on 16 vCPUs (Intel Xeon).", "a search for a fragment's poses among spectators with the learned potential PET-MAD (237 atoms): 3,746 s on 16 vCPUs (Intel Xeon).", "r²SCAN+rVV10 single point on a slab in our DFT code, with a search for lower electronic states, 2 runs (224 to 237 atoms): 230 to 291 s each on 32 vCPUs (AMD EPYC, Intel Xeon).", "optB88-vdW single point on a slab in our DFT code, with a search for lower electronic states, 2 runs (224 to 237 atoms): 86 to 93 s each on 32 vCPUs (AMD EPYC).", "RPBE single point on a slab in our DFT code, with a search for lower electronic states, 2 runs (224 to 237 atoms): 72 to 96 s each on 32 vCPUs (AMD EPYC, Intel Xeon).", "rev-vdW-DF2 single point on a slab in our DFT code, with a search for lower electronic states (224 atoms): 81 s on 16 vCPUs (Intel Xeon).", "rev-vdW-DF2 force constants of an adsorbate by finite differences in our DFT code, 3 runs (237 atoms): 1,161 to 2,053 s each on 16 vCPUs (Intel Xeon)."]}